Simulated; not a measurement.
{"title": "The residual resistivity of NiSi (MnP type) with V on sites of Ni, 3.1 for each 100 of all its sites, which is 6% of its Ni sites", "composition, at.%": {"Ni": 46.9, "Si": 50.0, "V": 3.1}, "the perfect crystal": "NiSi (MnP type), Pnma (62)", "series": ["The residual resistivity of NiSi (MnP type) with V on sites of Ni", "The residual resistivity of NiSi (MnP type) with defects, about 3 for each 100 of all the crystal's sites", "The residual resistivity of silicides with V on sites of the other element, about 3 for each 100 of all the crystal's sites"], "method": "The Kubo–Greenwood formula, summed by our own script on the levels and velocities of plane-wave PAW DFT in VASP 6.6.1, in PBEsol, r²SCAN and LDA, all on structures that PBEsol relaxed at 400 eV on 2×2×2 k-points. Each method has one self-consistent run on each cell, on 8 other inequivalent k-points, at 400 eV, with a Gaussian smearing of 0.1 eV and the PBE PAW datasets Si, V_pv and Ni. The moments are collinear and began parallel, but were free to turn over, and no other magnetic order was tried. Each spin's resistivity is fitted alone, and the two are combined in parallel, as if no spin flipped. PBEsol comes first, since r²SCAN tends to overestimate metals' moments. Since weak moments are easily lost, each run's charge first settled without spin, and moments of 0.4 μB on each Ni and 1.2 μB on each V then had 20 steps of plain mixing, before Pulay's. The atoms' relaxation lacked that care, and may have had smaller moments or none. The perfect crystal was run without spin. A periodic cell conducts perfectly by itself, so each one's conductivity, as a mean over directions, was summed with an added scattering rate η of 0.1 to 0.5 eV (a Lorentzian's half width), and fitted to 1/(ρ + aη) + cη. The result is the cells' mean ρ, and the extrapolation is our own. The atoms are at rest, so it leaves out phonons, as well as grain boundaries, surfaces, spin–orbit coupling and localisation beyond the cell.", "structures found by": "Three supercells of different shapes each had 96 Ni and 96 Si sites. In each, 6 random Ni atoms were replaced by V. Each cell was shaken and relaxed on the learned potential PET-MAD, and PBEsol then relaxed its atoms and its cell. The disorder is frozen in, and wasn't annealed. We didn't calculate whether the crystal would hold so much, or would hold it in this form, so a real film may instead have other defects, clusters or a second phase.", "our tests": "We compared about 680 of our results with about 3 defects for each 100 sites, in PBEsol, with the dilute limit by another method and program, which they needn't match exactly. In hosts with ample carriers, about 530 defects with no spin gave a median of 0.99 times that limit, with four fifths between 0.78 and 1.22 times, and all between 0.3 and 2.5. Another 70 weak scatterers, whose limit is under 5 µΩ·cm, gave 0.8 to 2.3 times, and 34 that were run with spin 0.2 to 1.9. In semimetals and other hosts with few carriers, 46 gave 0.1 to 3.3 times. That leaves out the cases that we call unresolved and ten whose guests lay in another place, and no larger amount was compared. The functionals share these errors, so their spread is no bound on them.", "lab check": "This method narrowly passed its lab check on crystals. r²SCAN (or PBEsol, for three with moments) was off by a factor of 1.32 on average, where our limit for passing is 1.35, against the measured residual resistivities of 21 crystals with 2 to 26% of vacancies or solutes. It gave 0.6 to 1.3 times the measured value, but 3.5 times for one nitride whose perfect crystal is unstable. It put in the right order all ten pairs that differ only in amount, and whose measured values differ by over 20%. None had interstitials or exchanged atoms, and none was of NiAl, TiN, Ru, Mo, Rh or Ir.", "doubts": ["Its moments began parallel, and its electrons' spins never flip. Unaligned moments or spin–orbit coupling could raise the value. r²SCAN tends to overestimate metals' moments."], "results": {"PBEsol": {"the residual resistivity, in µΩ·cm": 93.5, "the same from each cell alone, µΩ·cm": [82.1, 94.0, 104], "the same from η of 0.2 to 0.6 eV, µΩ·cm": 98.2, "the same for each spin alone, along the starting moments and against them, as a mean over the cells with spin, µΩ·cm": [190, 190], "the same for the perfect crystal, which should give zero, µΩ·cm": 1.0, "states at the Fermi level, per eV and atom": 0.34, "the perfect crystal's states there": 0.27, "mean and largest size of an atom's moment, μB": [0.0, 0.03], "each cell's net moment and the sum of its atoms' moments' sizes, μB": [[0.1, 0.1], [0.0, 0.0], [0.0, 0.0]]}, "r²SCAN": {"the residual resistivity, in µΩ·cm": 81.4, "the same from each cell alone, µΩ·cm": [76.0, 75.1, 93.0], "the same from η of 0.2 to 0.6 eV, µΩ·cm": 86.5, "the same for each spin alone, along the starting moments and against them, as a mean over the cells with spin, µΩ·cm": [140, 190], "the same for the perfect crystal, which should give zero, µΩ·cm": 0.9, "states at the Fermi level, per eV and atom": 0.3, "the perfect crystal's states there": 0.26, "mean and largest size of an atom's moment, μB": [0.02, 0.89], "each cell's net moment and the sum of its atoms' moments' sizes, μB": [[4.3, 4.7], [3.5, 4.3], [3.6, 3.9]]}, "LDA": {"the residual resistivity, in µΩ·cm": 93.4, "the same from each cell alone, µΩ·cm": [81.5, 94.7, 104], "the same from η of 0.2 to 0.6 eV, µΩ·cm": 98.1, "the same for each spin alone, along the starting moments and against them, as a mean over the cells with spin, µΩ·cm": [190, 190], "the same for the perfect crystal, which should give zero, µΩ·cm": 0.9, "states at the Fermi level, per eV and atom": 0.34, "the perfect crystal's states there": 0.27, "mean and largest size of an atom's moment, μB": [0.0, 0.0], "each cell's net moment and the sum of its atoms' moments' sizes, μB": [[0.0, 0.0], [0.0, 0.0], [0.0, 0.0]]}}, "the methods' range, as % of their mean": 14, "the resistivity over the number of defects for each 100 of all the sites, µΩ·cm": {"PBEsol": 30, "r²SCAN": 26, "LDA": 30}, "each element's rough share of the states at the Fermi level within the atoms' spheres, in PBEsol, %": {"Ni": 66, "Si": 16, "V": 18}, "the relaxed cells, in PBEsol": {"density, g/cm³": 5.99, "the perfect crystal's density, g/cm³": 6.09, "swelling over the perfect crystal with as many sites, % by volume (unsure by 0.5 points or more)": 1.1, "the largest principal strain of any cell against the perfect crystal, at equal volumes, % (unsure by up to 2 points)": 2.2, "rms move of the atoms from their sites, Å": 0.08, "shortest and typical distance from an atom of the first element to the nearest of the second, Å": {"V–V": [2.48, 4.16], "V–Ni": [2.61, 2.64], "V–Si": [2.32, 2.33], "Ni–Ni": [2.55, 2.64], "Ni–Si": [2.22, 2.27], "Si–Si": [2.41, 2.62]}}, "the first cell": {"vectors, Å": [[0.0, 6.507, -11.33], [-10.435, -6.487, -5.654], [-10.428, 6.481, 5.65]], "atoms, Å": [["Si", -14.7, 0.83, -5.22], ["Si", -13.99, 2.44, -2.37], ["Si", -11.35, 2.41, -0.47], ["Si", -12.09, 0.8, -3.29], ["Si", -14.71, 0.79, 0.39], ["Si", -13.89, 8.87, -8.13], ["Si", -11.39, 8.95, -6.1], ["Si", -12.09, 7.29, -8.95], ["Si", -14.72, 4.08, -10.89], ["Si", -14.04, 5.71, -8.07], ["Si", -11.38, 5.68, -6.08], ["Si", -12.12, 4.1, -8.93], ["Si", -14.71, 4.06, -5.18], ["Si", -13.95, 5.65, -2.37], ["Si", -11.34, 5.68, -0.48], ["Si", -12.08, 4.04, -3.24], ["Si", -14.7, 4.05, 0.49], ["Si", -3.47, -0.74, -2.44], ["Si", -11.36, 12.18, -6.15], ["Si", -12.06, 4.04, 2.31], ["Si", -14.64, 7.31, -5.18], ["Si", -3.5, 2.45, -8.03], ["Si", -11.37, 8.93, -0.43], ["Si", -12.1, 7.33, -3.28], ["Si", -9.47, -2.4, -5.24], ["Si", -8.76, -0.85, -2.4], ["Si", -6.19, 5.59, -11.75], ["Si", -6.93, -2.41, -3.39], ["Si", -9.66, 0.75, -10.84], ["Si", -8.74, 2.47, -7.95], ["Si", -6.16, 2.45, -6.18], ["Si", -6.85, 0.86, -8.84], ["Si", -9.59, 0.76, -5.24], ["Si", -8.75, 2.42, -2.4], ["Si", -6.15, 2.38, -0.48], ["Si", -6.9, 0.84, -3.23], ["Si", -9.46, 0.76, 0.44], ["Si", -8.77, 8.86, -8.12], ["Si", -6.08, 8.98, -6.1], ["Si", -6.9, 7.27, -8.95], ["Si", -9.54, 4.06, -10.98], ["Si", -8.81, 5.73, -8.12], ["Si", -6.07, 5.6, -6.03], ["Si", -6.86, 4.05, -8.87], ["Si", -9.57, 4.15, -5.25], ["Si", -8.74, 5.69, -2.35], ["Si", -6.2, 5.71, -0.46], ["Si", -6.86, 3.99, -3.2], ["Si", -9.47, 4.05, 0.45], ["Si", -8.76, 5.63, 3.28], ["Si", -16.63, 5.67, -11.82], ["Si", -6.88, 4.05, 2.35], ["Si", -9.49, 7.3, -5.15], ["Si", -8.75, 9.03, -2.44], ["Si", -16.53, 2.39, -6.07], ["Si", -6.9, 7.29, -3.36], ["Si", -9.49, 7.34, 0.42], ["Si", -19.18, 2.44, -2.4], ["Si", -16.59, 2.42, -0.48], ["Si", -17.33, 0.79, -3.25], ["Si", -9.48, 10.52, -5.25], ["Si", -19.2, 5.69, -8.09], ["Si", -16.48, 5.8, -6.06], ["Si", -17.32, 4.1, -8.89], ["Si", -4.26, 0.81, -5.27], ["Si", -3.61, 2.4, -2.37], ["Si", -11.37, -4.05, -6.11], ["Si", -1.65, 0.82, -3.27], ["Si", -4.27, 0.78, 0.45], ["Si", -14.01, 2.43, -13.72], ["Si", -11.42, 2.46, -11.79], ["Si", -12.09, 0.82, -14.61], ["Si", -4.24, 4.12, -10.93], ["Si", -3.54, 5.7, -8.06], ["Si", -11.42, -0.8, -11.72], ["Si", -1.65, 4.1, -8.91], ["Si", -4.26, 4.05, -5.21], ["Si", -13.98, -0.82, -8.01], ["Si", -11.41, -0.82, -6.12], ["Si", -12.15, -2.46, -8.9], ["Si", -14.74, -2.46, -5.2], ["Si", -13.98, -0.8, -2.41], ["Si", -11.38, 5.68, -11.8], ["Si", -12.14, -2.45, -3.28], ["Si", -14.68, 0.83, -10.83], ["Si", -14.0, 2.45, -8.03], ["Si", -11.41, 2.46, -6.15], ["Si", -12.13, 0.85, -8.93], ["Si", -9.49, -5.69, -5.22], ["Si", -8.81, 2.41, -13.82], ["Si", -6.01, 2.56, -11.69], ["Si", -17.35, 7.33, -8.97], ["Si", -9.5, -2.39, -10.77], ["Si", -8.79, -0.8, -8.06], ["Si", -6.15, -0.78, -6.11], ["Si", -17.33, 4.11, -3.36], ["V", -5.08, 4.08, -13.25], ["V", -7.91, 2.38, -10.31], ["V", -7.94, 2.46, -4.69], ["V", -7.71, 7.26, -6.65], ["V", -18.14, 4.13, -6.6], ["V", -7.77, 0.92, -12.3], ["Ni", -15.61, 0.79, -1.79], ["Ni", -13.06, 2.45, -4.59], ["Ni", -10.5, 2.44, -3.93], ["Ni", -12.99, 0.8, -1.09], ["Ni", -15.57, 7.44, -7.44], ["Ni", -13.04, 2.39, 1.02], ["Ni", -10.45, 2.39, 1.72], ["Ni", -12.97, 7.27, -6.72], ["Ni", -15.58, 4.06, -7.38], ["Ni", -13.1, 5.7, -10.28], ["Ni", -10.49, 5.67, -9.6], ["Ni", -13.04, 4.11, -6.72], ["Ni", -15.63, 4.06, -1.77], ["Ni", -13.06, 5.65, -4.56], ["Ni", -10.5, 5.72, -3.84], ["Ni", -13.0, 4.04, -1.04], ["Ni", -13.03, 5.69, 1.03], ["Ni", -10.44, 5.7, 1.74], ["Ni", -12.94, 10.57, -6.81], ["Ni", -5.12, 0.82, -7.44], ["Ni", -13.08, 8.98, -4.59], ["Ni", -10.49, 8.94, -3.9], ["Ni", -12.96, 7.29, -1.08], ["Ni", -10.42, 4.06, -13.14], ["Ni", -7.89, -0.71, -4.61], ["Ni", -5.25, -0.74, -3.95], ["Ni", -7.79, 3.95, -12.5], ["Ni", -10.43, 0.82, -7.43], ["Ni", -5.2, 2.48, -9.52], ["Ni", -7.81, 0.74, -6.71], ["Ni", -10.38, 0.79, -1.78], ["Ni", -5.24, 2.4, -3.93], ["Ni", -7.78, 0.78, -1.04], ["Ni", -10.42, 7.31, -7.4], ["Ni", -7.85, 2.42, 1.02], ["Ni", -5.28, 2.4, 1.75], ["Ni", -10.42, 4.08, -7.44], ["Ni", -7.88, 5.55, -10.3], ["Ni", -5.26, 5.69, -9.53], ["Ni", -7.79, 4.24, -6.73], ["Ni", -10.36, 4.04, -1.76], ["Ni", -7.85, 5.53, -4.52], ["Ni", -5.23, 5.67, -3.86], ["Ni", -7.77, 4.04, -1.02], ["Ni", -10.4, 10.53, -7.47], ["Ni", -7.87, 5.7, 1.06], ["Ni", -15.7, -0.8, -3.91], ["Ni", -7.79, 10.44, -6.78], ["Ni", -10.37, 7.34, -1.78], ["Ni", -7.84, 9.0, -4.61], ["Ni", -15.69, 2.46, -9.55], ["Ni", -7.79, 7.42, -1.11], ["Ni", -10.36, 7.3, 3.88], ["Ni", -18.29, 2.38, -4.55], ["Ni", -15.68, 2.42, -3.88], ["Ni", -18.23, 0.81, -1.08], ["Ni", -10.41, 10.56, -1.73], ["Ni", -18.3, 5.66, -10.33], ["Ni", -15.71, 5.72, -9.6], ["Ni", -5.19, 0.67, -1.74], ["Ni", -2.67, 2.42, -4.59], ["Ni", -10.49, -4.04, -9.52], ["Ni", -2.55, 0.84, -1.06], ["Ni", -5.15, 7.29, -7.39], ["Ni", -13.09, -4.07, -4.6], ["Ni", -10.5, -4.04, -3.94], ["Ni", -13.02, 0.83, -12.38], ["Ni", -5.11, 4.06, -7.43], ["Ni", -2.63, 5.69, -10.27], ["Ni", -10.46, -0.8, -15.24], ["Ni", -2.54, 4.08, -6.71], ["Ni", -5.17, 4.08, -1.73], ["Ni", -13.11, -0.82, -10.22], ["Ni", -10.58, -0.84, -9.48], ["Ni", -13.03, -2.48, -6.71], ["Ni", -15.6, 4.1, -13.13], ["Ni", -13.11, -0.83, -4.61], ["Ni", -10.51, -0.85, -3.9], ["Ni", -13.03, 4.09, -12.41], ["Ni", -15.62, 0.79, -7.45], ["Ni", -13.08, 2.49, -10.25], ["Ni", -10.49, 2.48, -9.55], ["Ni", -13.01, 0.82, -6.72], ["Ni", -10.44, 0.81, -13.08], ["Ni", -7.9, -4.06, -4.69], ["Ni", -15.7, 2.37, 1.68], ["Ni", -10.4, -2.44, -7.43], ["Ni", -7.87, -0.63, -10.19], ["Ni", -15.63, 5.69, -3.87], ["Ni", -7.78, -2.4, -6.75]]}, "run_times": ["relaxations with the learned potential PET-MAD, and not DFT, 4 runs (192 atoms): 35 to 2,130 s each on 4 vCPUs (AMD EPYC).", "PBEsol test for moments, in VASP, 4 runs (192 atoms): 892 to 1,776 s each on 32 vCPUs (AMD EPYC, Intel Xeon).", "PBEsol relaxation, in VASP, 5 runs (192 atoms): 802 to 4,968 s each on 32 vCPUs (AMD EPYC, Intel Xeon).", "r²SCAN single point with optical matrix elements, in VASP, 6 runs (192 atoms): 1,381 to 8,260 s each on 32 vCPUs (AMD EPYC, Intel Xeon).", "PBEsol single point with optical matrix elements, in VASP, 6 runs (192 atoms): 1,241 to 6,107 s each on 32 vCPUs (AMD EPYC, Intel Xeon).", "LDA single point with optical matrix elements, in VASP, 6 runs (192 atoms): 884 to 6,901 s each on 32 vCPUs (AMD EPYC, Intel Xeon)."]}